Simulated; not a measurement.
{"material": "Fd-3m SrPd₂(111) on Fm-3m AcH₂(111)", "family": "joints between two conductors", "design": {"substrate": "AcH2", "film": "SrPd2", "fit": 1}, "method": "One abrupt interface between two stoichiometric slabs in vacuum, at 0 K, with the film strained to the substrate. Indices are on the axes of each space group's standard setting. Each crystal was relaxed beforehand in r²SCAN+rVV10 in VASP. The learned potential PET-MAD ranked its faces and endings, and with D3 chose the arrangement, and but for magnetic metals and some other magnets set the film's thinning and inner displacements and each slab's far face, which DFT holds as they are. r²SCAN+rVV10 in our DFT code (PAW, 480 eV, dipole correction) relaxed up to 6 Å on each side of the interface, and the same atoms of each slab alone, for up to three pairs of endings. The values are those of the pair with the highest work of separation less the cost of its two cuts, which is the potential's less what the bare slabs gain in DFT.", "check_against_measurements": {"summary": "The works were compared with published values for 30 pairs. The 6 pairs of solid elements, whose values rest on estimated surface energies, were 0.27 J/m² off (root mean square), but the 24 of a metal on a carbide, nitride or boride, mostly measured as liquid drops and then raised by 28% (the median by which the solid metals' calculated surface energies exceed their liquids' measured surface tensions), were 1.3 J/m² too high on average, and their differences hardly beat predicting none (1.15 against 1.26 J/m²). The work functions of 41 faces, nearly all of elements, were 0.31 eV off, and 0.11 eV too low on average. Works between other compounds, and the distance, are unchecked. About a fifth of the library was added after this comparison: most of its magnets, ordered alloys and semimetals, every crystal of over 24 atoms, and those with Pr, Nd or a noble gas.", "properties": {"work of separation": {"bar": "missed, with an error in a change of 1.18 J/m², against a bar of 0.45 and 1.44 for predicting no change", "least_change_taken_as_resolved": "1.45 J/m²"}, "contact potential": {"bar": "missed, with an error in a change of 0.41 eV, against a bar of 0.30 and 0.82 for predicting no change", "least_change_taken_as_resolved": "0.45 eV"}}}, "warnings": ["Nothing tests how far the two crystals would react in time, or whether this interface could be grown. Other faces, endings or oxygen contents can give very different values."], "substrate": {"formula": "AcH2", "space_group": "Fm-3m", "lattice_lengths_A": [5.901, 5.901, 5.901], "face": "(111)", "cells_in_the_ending": 1, "outer_planes_before_relaxing": "H, Ac at 0.9 Å, H at 1.7 Å", "on_the_relaxed_bare_face": "each element's outermost atom lies at a depth of 0.0 Å for H and 1.0 Å for Ac", "bare_work_function_eV": 2.33}, "film": {"formula": "SrPd2", "space_group": "Fd-3m", "lattice_lengths_A": [7.834, 7.834, 7.834], "face": "(111)", "cells_in_the_ending": 1, "outer_planes_before_relaxing": "Pd, Sr at 0.6 Å, Pd₃ at 2.3 Å", "on_the_relaxed_bare_face": "each element's outermost atom lies at a depth of 0.0 Å for Pd and 0.2 Å for Sr", "note": "The lattice lengths are the unstrained crystal's, and the bare levels the strained film's.", "bare_work_function_eV": 2.9}, "fit": "4 cells of SrPd₂(111) on 7 of AcH₂(111), with [01-1] along [2-31], in 105.6 Å² and 156 atoms; the film is strained by −0.3% and −0.3% in the plane and +0.5% along its normal", "values": {"work_of_separation_J_per_m2": 1.38, "shortest_distance_across_A": 1.71, "contact_potential_eV": 0.57}, "standard_errors": {}, "definitions": {"work_of_separation_J_per_m2": "The energy to part the interface into two relaxed slabs, with the film still strained.", "shortest_distance_across_A": "The shortest distance between an atom of the substrate and one of the film.", "contact_potential_eV": "The film's work function less the substrate's, on the bare faces that join."}, "search": ["the learned potential PET-MAD, with D3's dispersion, relaxed 32 placings of 2 pairs of endings, and has a work of separation of 1.64 J/m² for this one", "AcH₂ ends, before relaxing and in one cell of its face, in H, Ac at 0.9 Å, H at 1.7 Å", "SrPd₂ ends, before relaxing and in one cell of its face, in Pd, Sr at 0.6 Å, Pd₃ at 2.3 Å"], "other_endings": ["in the same DFT with SrPd₂ ending in Sr, Pd₃ at 1.7 Å, which ranks 0.87 J/m² behind: contact potential −0.22 eV and work of separation 0.52 J/m², with a bare work function of 2.11 eV for SrPd₂ and Sr–H nearest across (its joined cell's furthest atom, of Ac, moved 0.35 Å)"], "bonding": "shortest distance across 1.71 Å (Pd–H, the film's atom first); contacts within 1.17 times their covalent radii and 0.7 Å of both atoms' shortest: Pd–H 3.8 per nm² at 1.71–1.83 Å, Sr–H 2.8 per nm² at 2.45 Å", "structure": {"cell_A": [[-2.086, 10.841, 0.0], [-8.346, -7.228, 0.0], [0.0, 0.0, 40.32]], "symbols": "H Ac H H Ac H H Ac H H Ac H H Ac H H Ac H H Ac H H Ac H H Ac H H Ac H H Ac H H Ac H H Ac H H Ac H H Ac H H Ac H H Ac H H Ac H H Ac H H Ac H H Ac H H Ac H H Ac H H Ac H H Ac H H Ac H H Ac H H Ac H Sr Pd Pd Pd Sr Pd Sr Pd Pd Pd Sr Pd Sr Pd Pd Pd Sr Pd Sr Pd Pd Pd Sr Pd Sr Pd Pd Pd Sr Pd Sr Pd Pd Pd Sr Pd Sr Pd Pd Pd Sr Pd Sr Pd Pd Pd Sr Pd Sr Pd Pd Pd Sr Pd Sr Pd Pd Pd Sr Pd Sr Pd Pd Pd Sr Pd Sr Pd Pd Pd Sr Pd", "substrate_atoms": 84, "positions_from_the_learned_potential_A": [[-6.27, -1.2, 7.14], [-6.27, -3.61, 7.9], [-4.19, -2.41, 8.71], [-6.25, -3.61, 10.38], [-4.17, -2.41, 11.26], [-6.26, -1.2, 12.06], [-4.17, -2.41, 13.77], [-6.24, -1.19, 14.6], [-6.28, -3.61, 15.41], [-6.19, -1.11, 17.15], [-6.38, -3.59, 17.9], [-4.3, -2.49, 18.69], [-8.35, 2.42, 7.14], [-8.35, 0.0, 7.9], [-6.27, 1.21, 8.71], [-8.34, 0.01, 10.38], [-6.26, 1.21, 11.26], [-8.35, 2.41, 12.06], [-6.26, 1.2, 13.77], [-8.34, 2.41, 14.57], [-8.33, -0.0, 15.4], [-8.25, 2.46, 17.1], [-8.29, 0.07, 17.92], [-6.26, 1.36, 18.69], [-4.18, 2.42, 7.14], [-4.18, 0.0, 7.9], [-2.1, 1.21, 8.71], [-4.17, 0.01, 10.38], [-2.08, 1.21, 11.26], [-4.17, 2.41, 12.06], [-2.09, 1.2, 13.77], [-4.16, 2.39, 14.6], [-4.17, -0.0, 15.5], [-4.11, 2.3, 17.15], [-4.18, -0.01, 18.5], [-1.96, 1.13, 18.69], [-6.27, 6.03, 7.14], [-6.27, 3.62, 7.9], [-4.19, 4.82, 8.71], [-6.25, 3.62, 10.38], [-4.17, 4.82, 11.26], [-6.26, 6.02, 12.06], [-4.17, 4.82, 13.77], [-6.26, 6.03, 14.57], [-6.24, 3.62, 15.41], [-6.36, 6.08, 17.1], [-6.16, 3.7, 17.89], [-4.02, 4.76, 19.13], [-8.35, -4.81, 7.14], [-0.01, 0.0, 7.9], [-8.36, 4.82, 8.71], [-8.34, -7.22, 10.38], [-8.34, 4.82, 11.26], [-8.35, -4.82, 12.06], [-8.35, 4.82, 13.77], [-8.35, -4.83, 14.57], [-2.09, 10.82, 15.42], [-8.35, -4.94, 17.1], [-10.39, 3.48, 17.91], [-8.34, 4.81, 18.52], [-2.09, 6.03, 7.14], [-2.09, 3.62, 7.9], [-8.36, -2.41, 8.71], [-2.08, 3.62, 10.38], [-8.34, -2.41, 11.26], [-2.09, 6.02, 12.06], [-8.35, -2.41, 13.77], [-2.08, 6.02, 14.63], [-2.1, 3.59, 15.41], [-2.08, 6.02, 17.22], [-2.04, 3.53, 17.93], [-8.36, -2.22, 19.15], [-2.09, -1.2, 7.14], [-4.18, 7.23, 7.9], [-2.1, 8.43, 8.71], [-4.17, 7.23, 10.38], [-2.08, 8.43, 11.26], [-2.09, -1.2, 12.06], [-2.09, 8.43, 13.77], [-2.1, -1.21, 14.6], [-4.19, 7.24, 15.41], [-2.2, -1.2, 17.15], [-4.26, 7.23, 17.93], [-2.22, 8.32, 19.13], [-8.35, -3.58, 33.18], [-3.64, -2.68, 31.56], [-5.74, -4.5, 31.56], [-6.27, -1.76, 31.56], [-8.35, -3.59, 29.83], [-5.21, -2.98, 29.3], [-8.35, 4.84, 28.73], [-6.78, -3.28, 27.05], [-0.52, 2.14, 27.04], [-6.26, 6.65, 27.04], [-8.34, 4.84, 25.31], [-8.36, -3.64, 24.8], [-5.22, -2.97, 24.27], [-1.63, 3.39, 22.55], [-7.83, -2.13, 22.66], [-7.27, -4.77, 22.49], [-4.88, -3.11, 21.0], [-3.7, 8.78, 20.24], [-5.22, 5.46, 33.18], [-8.86, -0.87, 31.56], [-2.61, 4.54, 31.56], [-3.14, 7.27, 31.56], [-5.22, 5.45, 29.83], [-2.08, 6.05, 29.3], [-3.13, 3.04, 28.73], [-3.65, 5.75, 27.05], [-5.74, 3.94, 27.04], [-1.04, 4.85, 27.04], [-3.13, 3.03, 25.34], [-5.25, 5.49, 24.8], [-2.09, 6.05, 24.29], [-6.77, 5.1, 22.49], [-4.61, 6.99, 22.54], [-4.2, 4.28, 22.66], [-2.07, 6.05, 20.93], [-7.23, -1.17, 20.24], [-9.39, 1.85, 33.18], [-4.68, 2.74, 31.56], [-6.79, 0.92, 31.56], [-7.31, 3.66, 31.56], [-9.39, 1.83, 29.83], [-6.26, 2.44, 29.3], [-7.3, -0.58, 28.73], [-7.82, 2.14, 27.05], [-1.56, 7.56, 27.04], [-5.21, 1.23, 27.04], [-7.29, -0.58, 25.34], [-9.33, 1.84, 24.8], [-6.24, 2.42, 24.25], [-2.56, 8.77, 22.65], [-8.9, 3.35, 22.49], [-8.35, 0.54, 22.55], [-6.53, 2.2, 20.98], [-3.67, 3.3, 20.24], [-4.17, 0.04, 33.18], [-7.81, -6.29, 31.56], [-1.57, -0.88, 31.56], [-2.09, 1.85, 31.56], [-4.17, 0.03, 29.83], [-1.04, 0.63, 29.3], [-4.17, 8.46, 28.73], [-2.61, 0.33, 27.05], [-4.69, -1.48, 27.04], [-2.08, 10.27, 27.04], [-4.18, 8.47, 25.34], [-4.17, 0.03, 24.71], [-1.05, 0.62, 24.25], [-5.71, -0.37, 22.4], [-3.75, 1.56, 22.38], [-3.06, -1.11, 22.39], [-1.12, 0.97, 20.99], [-8.34, 4.83, 20.21]], "relaxed_positions_A": [[-6.27, -1.2, 7.14], [-6.27, -3.61, 7.9], [-4.19, -2.41, 8.71], [-6.25, -3.61, 10.38], [-4.17, -2.41, 11.26], [-6.26, -1.2, 12.06], [-4.17, -2.41, 13.77], [-6.24, -1.2, 14.63], [-6.26, -3.61, 15.45], [-6.2, -1.12, 17.13], [-6.42, -3.57, 17.93], [-4.32, -2.51, 18.66], [-8.35, 2.42, 7.14], [-8.35, 0.0, 7.9], [-6.27, 1.21, 8.71], [-8.34, 0.01, 10.38], [-6.26, 1.21, 11.26], [-8.35, 2.41, 12.06], [-6.26, 1.2, 13.77], [-8.34, 2.41, 14.6], [-8.31, 0.02, 15.43], [-8.21, 2.46, 17.13], [-8.26, 0.07, 17.93], [-6.27, 1.4, 18.67], [-4.18, 2.42, 7.14], [-4.18, 0.0, 7.9], [-2.1, 1.21, 8.71], [-4.17, 0.01, 10.38], [-2.08, 1.21, 11.26], [-4.17, 2.41, 12.06], [-2.09, 1.2, 13.77], [-4.17, 2.39, 14.64], [-4.17, -0.0, 15.62], [-4.13, 2.32, 17.14], [-4.17, -0.0, 18.3], [-1.92, 1.13, 18.67], [-6.27, 6.03, 7.14], [-6.27, 3.62, 7.9], [-4.19, 4.82, 8.71], [-6.25, 3.62, 10.38], [-4.17, 4.82, 11.26], [-6.26, 6.02, 12.06], [-4.17, 4.82, 13.77], [-6.26, 6.02, 14.59], [-6.25, 3.62, 15.45], [-6.37, 6.12, 17.12], [-6.14, 3.73, 17.93], [-3.98, 4.76, 19.22], [-8.35, -4.81, 7.14], [-0.01, 0.0, 7.9], [-8.36, 4.82, 8.71], [-8.34, -7.22, 10.38], [-8.34, 4.82, 11.26], [-8.35, -4.82, 12.06], [-8.35, 4.82, 13.77], [-8.34, -4.82, 14.59], [-2.09, 10.83, 15.46], [-8.37, -4.96, 17.12], [-10.39, 3.46, 17.94], [-8.34, 4.82, 18.56], [-2.09, 6.03, 7.14], [-2.09, 3.62, 7.9], [-8.36, -2.41, 8.71], [-2.08, 3.62, 10.38], [-8.34, -2.41, 11.26], [-2.09, 6.02, 12.06], [-8.35, -2.41, 13.77], [-2.08, 6.02, 14.67], [-2.09, 3.58, 15.43], [-2.08, 6.03, 17.28], [-2.06, 3.52, 17.94], [-8.38, -2.2, 19.22], [-2.09, -1.2, 7.14], [-4.18, 7.23, 7.9], [-2.1, 8.43, 8.71], [-4.17, 7.23, 10.38], [-2.08, 8.43, 11.26], [-2.09, -1.2, 12.06], [-2.09, 8.43, 13.77], [-2.09, -1.2, 14.63], [-4.2, 7.25, 15.43], [-2.18, -1.2, 17.13], [-4.27, 7.26, 17.94], [-2.25, 8.3, 19.21], [-8.35, -3.58, 33.27], [-3.64, -2.68, 31.65], [-5.74, -4.5, 31.65], [-6.27, -1.77, 31.65], [-8.34, -3.59, 29.93], [-5.21, -2.99, 29.4], [-8.34, 4.84, 28.82], [-6.78, -3.29, 27.14], [-0.52, 2.13, 27.14], [-6.25, 6.65, 27.14], [-8.34, 4.84, 25.39], [-8.36, -3.64, 24.91], [-5.22, -2.99, 24.3], [-1.63, 3.38, 22.66], [-7.84, -2.15, 22.74], [-7.29, -4.79, 22.58], [-4.81, -3.07, 21.0], [-3.62, 8.8, 20.32], [-5.22, 5.45, 33.27], [-8.86, -0.87, 31.65], [-2.61, 4.53, 31.65], [-3.14, 7.27, 31.65], [-5.21, 5.44, 29.93], [-2.08, 6.05, 29.4], [-3.13, 3.03, 28.82], [-3.65, 5.74, 27.14], [-5.74, 3.94, 27.14], [-1.04, 4.84, 27.14], [-3.14, 3.02, 25.42], [-5.25, 5.48, 24.91], [-2.08, 6.04, 24.38], [-6.77, 5.11, 22.58], [-4.61, 6.98, 22.66], [-4.21, 4.28, 22.75], [-2.08, 6.04, 20.99], [-7.26, -1.25, 20.31], [-9.39, 1.84, 33.27], [-4.68, 2.74, 31.65], [-6.79, 0.92, 31.65], [-7.31, 3.65, 31.65], [-9.39, 1.83, 29.93], [-6.26, 2.43, 29.4], [-7.3, -0.58, 28.82], [-7.82, 2.13, 27.14], [-1.56, 7.55, 27.14], [-5.21, 1.23, 27.14], [-7.28, -0.59, 25.42], [-9.34, 1.84, 24.91], [-6.25, 2.43, 24.31], [-2.54, 8.76, 22.75], [-8.88, 3.34, 22.58], [-8.35, 0.54, 22.66], [-6.51, 2.11, 21.0], [-3.71, 3.33, 20.32], [-4.17, 0.03, 33.27], [-7.81, -6.3, 31.65], [-1.57, -0.89, 31.65], [-2.09, 1.84, 31.65], [-4.17, 0.02, 29.93], [-1.04, 0.63, 29.4], [-4.17, 8.45, 28.82], [-2.6, 0.32, 27.14], [-4.69, -1.48, 27.14], [-2.08, 10.26, 27.14], [-4.17, 8.48, 25.42], [-4.17, 0.02, 24.81], [-1.05, 0.62, 24.31], [-5.7, -0.41, 22.47], [-3.77, 1.56, 22.48], [-3.04, -1.1, 22.48], [-1.18, 1.0, 21.0], [-8.34, 4.83, 20.27]], "largest_force_eV_per_A": 0.051}, "run_times": ["structure search with the learned potential PET-MAD and D3 (156 atoms): 215 s on 16 vCPUs (AMD EPYC).", "r²SCAN+rVV10 relaxation of a slab in our DFT code, 7 runs (72 to 156 atoms): 163 to 4,481 s each on 16 vCPUs (AMD EPYC, Intel Xeon).", "r²SCAN+rVV10 single point of a slab in our DFT code, 2 runs (156 atoms): 484 to 783 s each on 60 vCPUs (AMD EPYC, Intel Xeon).", "r²SCAN+rVV10 single point of a slab in our DFT code, 3 runs (72 to 84 atoms): 236 to 502 s each on 16 vCPUs (AMD EPYC).", "r²SCAN+rVV10 single point of a slab in our DFT code, with no result as it stopped with an error, 4 runs: 4 to 6 s each on 16 vCPUs (AMD EPYC, Intel Xeon)."]}